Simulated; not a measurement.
{"formula": "KCu2MnCl8", "space_group": "P-1", "property": "magnetic ground state among collinear orders", "method": {"name": "r²SCAN+U+rVV10 (U = 1.7 eV on Mn)", "program": "dft", "known_error": "On oxides and halides with a U in our tests, it told rightly whether a magnet has a net moment or is an antiferromagnet in 158 of 184, missed measured ordered moments by 0.3 μB on average, and gave an order to 10 of 11 that really have none. Its competing phases and elements may have used any of our builds. Put on one zero, their energies agreed within 0.13 meV per atom in nine of ten, but about one magnetic run in fifty ended in another state."}, "notes": ["The moments are spins alone, and a site's is that within a sphere whose radius is about 0.4 of its atom's shortest bond.", "A label such as Cl1 counts that element's sites, in the structure's order.", "r²SCAN binds monovalent Cu in halides too weakly against divalent Cu and the metal, by 0.3 to 0.5 eV for each Cu atom in our tests against measurement. So it makes the real CuCl, CuBr and CuI unstable, and halides with less Cu too stable."], "caution": "Some of these results are doubtful; see the notes after them.", "structure": {"cell": {"a": 5.793, "b": 6.28, "c": 8.529, "alpha": 71.59, "beta": 77.13, "gamma": 83.62}, "sites": [["K", "1a", 0, 0, 0], ["Cu", "2i", 0.4554, 0.4988, 0.2032], ["Mn", "1g", 0, 0.5, 0.5], ["Cl", "2i", 0.135, 0.5107, 0.7666], ["Cl", "2i", 0.2549, 0.7717, 0.3255], ["Cl", "2i", 0.3023, 0.2389, 0.4532], ["Cl", "2i", 0.5131, 0.7605, 0.943]], "relaxed_in": "r²SCAN+U+rVV10 (U = 1.7 eV on Mn)", "starting_structure": "a calculated one from the Alexandria database"}, "values": {"magnetic_order": "antiferromagnetic", "kind_of_order_is_decided_in_this_method": true, "net_moment_μB_per_formula_unit": 0.0, "site_moments_μB": {"Cu": [0.59, -0.59], "Mn": [3.77, -3.77], "Cl1": [0.05, -0.05], "Cl2": [0.11, -0.11], "Cl3": [0.12, -0.12], "Cl4": [0.16, -0.16]}, "list_of_orders": [{"order": "the ground state's order (spins opposed in all of the Cu–Mn pairs at 3.22 Å, none of the Cu–Cu pairs at 3.38 Å, none of the Cu–Mn pairs at 4.46 Å and all of the Cu–Cu pairs at 6.17 Å)", "energy_meV_per_magnetic_atom": -5.6}, {"order": "spins opposed in all of the Cu–Mn pairs at 3.22 Å, none of the Cu–Cu pairs at 3.38 Å, all of the Cu–Mn pairs at 4.46 Å and all of the Cu–Cu pairs at 6.17 Å", "energy_meV_per_magnetic_atom": -4.7}, {"order": "spins opposed in all of the Cu–Mn pairs at 3.22 Å, all of the Cu–Cu pairs at 3.38 Å, all of the Cu–Mn pairs at 4.46 Å and all of the Cu–Cu pairs at 6.17 Å", "energy_meV_per_magnetic_atom": -2.6}, {"order": "Cu opposed to Mn (spins opposed in all of the Cu–Mn pairs at 3.22 Å, none of the Cu–Cu pairs at 3.38 Å, all of the Cu–Mn pairs at 4.46 Å and none of the Cu–Cu pairs at 6.17 Å)", "energy_meV_per_magnetic_atom": -1.4}, {"order": "parallel spins", "energy_meV_per_magnetic_atom": 0}]}, "ground_state": {"method": "r²SCAN+U+rVV10", "program": "dft", "energy_above_hull_meV_per_atom": 58}, "notes_on_the_results": {"notes": ["By their coarse meshes of k-points, the list's energies can be several meV off.", "The crystal's relaxation moved far from the starting structure.", "Spins are opposed in all of the Cu–Mn pairs at 3.22 Å and in none of the Cu–Cu pairs at 3.38 Å. The spins form (−1 1 1) layers 0.9 to 1.9 Å apart, three up and three down.", "This is the lowest state found from 20 collinear starts. The list's distances and energies, per Cu or Mn atom, are from rougher runs with fewer k-points, on the structure relaxed from parallel spins. With the full k-points, and relaxed only where that promised a gain, this state lies 5.6 meV per Cu or Mn atom below parallel spins. Relaxing this order promised next to no gain, so its structure is the one to which the parallel start relaxed. The list leaves out further states, from −2.0 up.", "The electrons with a U may settle in several states, and this is the lowest that a search found in this cell.", "The crystal has moments on Cu, which has no U, and in our tests on such compounds the gap in r²SCAN+U+rVV10 was typically a third of HSE06's."]}}